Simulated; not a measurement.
{"formula": "BrF3", "space_group": "Cmc2_1", "property": "orbital make-up of the electronic states", "method": {"name": "r²SCAN+rVV10, with Löwdin's projections of the states", "program": "our DFT code", "known_error": "In our tests on 61 crystals, our DFT code and VASP agreed within 0.05 eV on a centre and 1 point on a share nine times in ten, but another choice of orbitals often changes a share by 10 to 60% of itself, and typically moves a centre by 0.1 eV, or by 0.3 for an early metal's d and 0.7 for a metal's p."}, "notes": ["Our DFT code projects the states on free atoms' orbitals, made orthogonal by Löwdin's method, and our own script averages over energy, so counts and shares are approximate.", "A shell's centre is the mean energy of the middle 80% of its filled states, over all its element's atoms, and its marks are the means around their 10% and 90% points. Its count includes its share of the bonds, so a formally empty shell has one too.", "What a shell has below the lowest energy that is counted, as in the 2s bands of N, O and F, is left out, so its count can be short.", "Energies are from the valence-band top, and states are counted down to −12 eV. A shell may have gaps between its marks, so its centre is a mean and needn't be a level. Weight in a distant band can pull a mark far out, and the centre too.", "The shares of the highest filled and the lowest empty state are means over any states that are degenerate with them. Those within 0.3 eV can differ, since a flatter band nearby can outweigh that state.", "The rest of the states lies in shells that aren't named, such as most elements' outer s, or in no orbital, as between the atoms.", "These states are calculated without spin–orbit coupling, which would split Br 4p.", "The remaining notes are on the crystal's structure and ground state.", "The gap of a halide in r²SCAN+rVV10 is typically 25 to 35% too narrow, by our tests."], "values": {"filled_shells": {"Br 4p": {"electrons_per_atom": 3.3, "centre_eV": -4.36, "lower_mark_eV": -7.7, "upper_mark_eV": -0.5}, "F 2p": {"electrons_per_atom": 5.4, "centre_eV": -3.91, "lower_mark_eV": -7.0, "upper_mark_eV": -2.1}}, "shares_within_0.3_eV_of_the_valence_band_top_percent": {"Br 4p": 59, "F 2p": 40, "the rest": 1}, "shares_within_0.3_eV_of_the_conduction_band_bottom_percent": {"Br 4p": 58, "F 2p": 33, "the rest": 9}, "shares_of_the_highest_filled_state_percent": {"Br 4p": 60, "F 2p": 39, "the rest": 1}, "shares_of_the_lowest_empty_state_percent": {"Br 4p": 61, "F 2p": 31, "the rest": 8}}, "structure": {"cell": {"a": 5.159, "b": 7.319, "c": 6.318}, "sites": [["Br", "4a", 0, 0.1582, 0], ["F", "4a", 0, 0.0805, 0.6562], ["F", "4a", 0, 0.2569, 0.2541], ["F", "4a", 0, 0.3847, 0.8897]], "relaxed_in": "r²SCAN+rVV10", "starting_structure": "a measured one from the Crystallography Open Database"}, "ground_state": {"method": "r²SCAN+rVV10", "program": "our DFT code", "energy_above_hull_meV_per_atom": 0, "magnetic_order": "none"}, "notes_on_the_results": {"notes": ["The remaining notes are on the crystal's structure and ground state.", "Its volume ends 7% smaller than in the measured structure from which it began. The calculation leaves out thermal and zero-point expansion."]}, "run_times": {"this_property": ["Our DFT code, r²SCAN+rVV10 single point with density of states (8 atoms, 144 k-points, 1,521-point k-mesh for the density of states): 12 s on 16 vCPUs (AMD EPYC)."]}}